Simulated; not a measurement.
{"formula": "Sr3In", "space_group": "P4/mmm", "property": "plasma frequency and Fermi velocity", "method": {"name": "r²SCAN", "program": "The DFT code and BoltzTraP2 26.3.1", "known_error": "In our tests on 28 metals, its plasma frequencies missed the measured ones by 13% in the median and were mostly too high, most of all in the magnets Fe and FeSn, at 1.7 and 2.6 times the measured."}, "notes": ["BoltzTraP2 interpolated the bands from 126 irreducible k-points. The sums over the Fermi surface are at 300 K, without spin–orbit coupling. The plasma frequency is Drude's, unscreened. All electrons are taken to have one mean free path λ, which isn't calculated. Correlations that make electrons heavier are left out.", "These are the figures of the magnetic order that is given, and can change much with that order."], "caution": "The crystal's structure or ground state is in some doubt; see the notes after the results.", "values": {"plasma_frequency_eV": 3.32, "rms_fermi_velocity_1e5_m_per_s": 5.29, "resistivity_times_mean_free_path_1e-16_ohm_m2": 24.9, "lowest_plasma_frequency_eV": 3.28, "highest_plasma_frequency_eV": 3.41, "resistivity_times_mean_free_path_along_best_axis_1e-16_ohm_m2": 22.3, "resistivity_times_mean_free_path_along_worst_axis_1e-16_ohm_m2": 26.5, "spin_polarisation_of_current_percent": 7}, "structure": {"cell": {"a": 4.139, "c": 10.466}, "sites": [["Sr", "1a", 0, 0, 0], ["Sr", "2h", 0.5, 0.5, 0.3149], ["In", "1b", 0, 0, 0.5]], "relaxed_in": "r²SCAN", "starting_structure": "a calculated one from the Alexandria database"}, "ground_state": {"method": "r²SCAN", "program": "dft", "energy_above_hull_meV_per_atom": 65, "magnetic_order": "ferromagnetic", "kind_of_order_is_decided_in_this_method": false}, "notes_on_the_results": {"notes": ["The plasma frequency is 3.28 eV in the ab plane and 3.41 along c, with a root mean square of 3.32.", "The resistivity times λ is 26.5 × 10⁻¹⁶ Ω m² in the ab plane and 22.3 along c, with a harmonic mean of 24.9.", "The mean plasma frequency is 2.44 eV for the majority spin and 2.26 eV for the minority spin, which add in squares. In these sums the two spins have 0.40 and 0.28 states per eV and atom, with root-mean-square velocities of 5.04 and 5.63 × 10⁵ m/s. With one relaxation time, the current's spin polarisation is 7%, in favour of the majority spin.", "The remaining notes are on the crystal's structure and ground state.", "The magnetic order is undecided, since the lowest states are too close to rank with confidence. DFT often gives a metal weak moments that the real one lacks, so this one's may not be real."]}, "run_times": {"this_property": ["r²SCAN single point with band energies, 3 runs (4 atoms, 1,152 k-points, spin-polarised): from 15 s (bands at 50 k-points) to 24 s (bands at 320 k-points) on 16 vCPUs (AMD EPYC), summing to 59 s.", "BoltzTraP2, band interpolation and Boltzmann transport, 2 runs (4 atoms, 8 bands): 6 s (126 irreducible k-points) and 7 s (50 irreducible k-points) on 4 vCPUs (AMD EPYC).", "Together these used 17 vCPU-minutes."]}}